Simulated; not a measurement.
{"formula": "La2Ni3ZnGa4", "space_group": "P-4m2", "property": "orbital make-up of the electronic states", "method": {"name": "r²SCAN, with Löwdin's projections of the states", "program": "our DFT code", "known_error": "In our tests on 61 crystals, our DFT code and VASP agreed within 0.05 eV on a centre and 1 point on a share nine times in ten, but another choice of orbitals often changes a share by 10 to 60% of itself, and typically moves a centre by 0.1 eV, or by 0.3 for an early metal's d and 0.7 for a metal's p."}, "notes": ["Our DFT code projects the states on free atoms' orbitals, made orthogonal by Löwdin's method, and our own script averages over energy, so counts and shares are approximate.", "A shell's centre is the mean energy of the middle 80% of its filled states, over all its element's atoms, and its marks are the means around their 10% and 90% points. Its count includes its share of the bonds, so a formally empty shell has one too.", "In our tests against measurement (in arXiv:1505.05245 and arXiv:2007.11150), r²SCAN put the d states of Zn and Cd 1.6 to 3.2 eV too high.", "Energies are from the Fermi level, and states are counted down to −12 eV, or −17 for La 5d, Zn 3d, Ga 4s and Ga 4p. A shell may have gaps between its marks, so its centre is a mean and needn't be a level. Weight in a distant band can pull a mark far out, and the centre too.", "Densities of states are of both spins, and are converged to about 5%, except beside narrow peaks and in dips. Those at the Fermi level are averaged over about 0.1 eV, so beside a steep edge they take in its tail.", "The rest of the states lies in shells that aren't named, such as most elements' outer s, or in no orbital, as between the atoms. Most metals' empty p shells aren't projected on, so their neighbours' counts and shares take in part of that weight.", "The d shell of La is wide enough to take in part of the neighbours' states, so its weight in the filled states and at the Fermi level can be too high.", "The f shell of La is empty in the free atom, so its count is mixed in from other states, and its weight in the filled states and at the Fermi level depends much on the projection."], "structure": {"cell": {"a": 4.232, "c": 9.983}, "sites": [["La", "2g", 0, 0.5, 0.2531], ["Ni", "1a", 0, 0, 0], ["Ni", "2g", 0, 0.5, 0.6239], ["Zn", "1b", 0.5, 0.5, 0], ["Ga", "1c", 0.5, 0.5, 0.5], ["Ga", "1d", 0, 0, 0.5], ["Ga", "2g", 0, 0.5, 0.8664]], "relaxed_in": "r²SCAN", "starting_structure": "a calculated one from the Alexandria database"}, "values": {"filled_shells": {"La 5d": {"electrons_per_atom": 2.2, "centre_eV": -2.44, "lower_mark_eV": -6.9, "upper_mark_eV": -0.2}, "La 4f": {"electrons_per_atom": 0.2, "centre_eV": -1.52, "lower_mark_eV": -4.4, "upper_mark_eV": -0.2}, "Ni 3d": {"electrons_per_atom": 8.9, "centre_eV": -1.67, "lower_mark_eV": -2.6, "upper_mark_eV": -0.8}, "Zn 3d": {"electrons_per_atom": 9.9, "centre_eV": -7.49, "lower_mark_eV": -7.8, "upper_mark_eV": -7.0}, "Ga 4s": {"electrons_per_atom": 1.3, "centre_eV": -6.45, "lower_mark_eV": -8.5, "upper_mark_eV": -2.5}, "Ga 4p": {"electrons_per_atom": 2.4, "centre_eV": -2.64, "lower_mark_eV": -7.8, "upper_mark_eV": -0.4}}, "states_at_the_fermi_level_per_eV_per_atom": 0.77, "mean_states_per_eV_per_atom_in_ranges_from_the_fermi_level": {"−1.5 to 0 eV": 1.03, "−0.3 to 0 eV": 0.81, "0 to 0.3 eV": 0.64, "0 to 1.5 eV": 0.44}, "shares_at_the_fermi_level_percent": {"Ga 4p": 36, "Ni 3d": 27, "La 5d": 25, "Ga 4s": 3, "La 4f": 3, "the rest": 8}, "states_at_the_fermi_level_per_eV_per_atom_of_its_element": {"La 5d": 0.95, "La 4f": 0.097, "Ni 3d": 0.69, "Zn 3d": 0.02, "Ga 4s": 0.049, "Ga 4p": 0.69}}, "ground_state": {"method": "r²SCAN", "program": "our DFT code", "energy_above_hull_meV_per_atom": 35, "magnetic_order": "none"}, "notes_on_the_results": {"notes": ["Within 1.5 eV of the Fermi level the density of states, per eV and atom and averaged over about 0.1 eV, is highest (3.28) at the lower end of that range. Within 1.5 eV of the Fermi level it is lowest (0.31) at the upper end of that range."]}, "run_times": {"this_property": ["Our DFT code, r²SCAN single point with density of states (10 atoms, 324 k-points, 1,792-point k-mesh for the density of states): 42 s on 16 vCPUs (AMD EPYC)."]}}